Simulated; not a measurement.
{"property": "hyperfine couplings of a paramagnetic defect, as ESR and ENDOR would see them", "host": "hafnon, HfSiO₄", "formula": "HfSiO4", "defect": "Ti on a site of Hf next to a vacancy of Si", "symbol": "Ti_Hf–v_Si", "charge": -1, "spin_S": "1/2", "method": "Every coupling is calculated by DFT, and not measured, in the plane-wave PAW program VASP 6.6.1 (a patched build), with the tensors as in Szász, Hornos, Marsman and Gali (Phys. Rev. B 88, 075202). Each is under its method's name: the screened hybrid HSE06; DD-PBE0, an unscreened hybrid with a share of 1/ε∞ = 0.269 of exact exchange (with ε∞ from r²SCAN in our DFT code); the meta-GGA r²SCAN; or the GGA PBEsol. With less exact exchange a trapped carrier tends to spread further. The cell has 180 sites, on r²SCAN's lattice from our DFT code, with the Γ point alone, a cutoff of 400 eV and the PAW files Hf_sv, O, Si_GW and Ti_sv. The starting structure and the spin came from an earlier search over sites, shapes and spins, in r²SCAN and HSE06 in our DFT code. HSE06 relaxed it at that spin, aiming at forces under 0.05 eV/Å. Each method was then made self-consistent at that one structure and spin, from HSE06's orbitals. The contact term includes VASP's perturbative term for the core's polarisation at O and Ti, which VASP finds with a GGA's potential in every method. It leaves out the frozen core's polarisation at Hf and Si. No quadrupole coupling is given for Hf, as the field gradient there depends too much on the PAW file or on spin–orbit coupling. The calculation is scalar-relativistic, with no spin–orbit coupling, and so has no g shift and no orbital term. It has no vibrations either. Nuclear spins, moments and abundances are from EasySpin's table, after Stone (IAEA INDC(NDS)-0658 and 0650).", "lab_check": "For nuclei other than transition-metal guests' own, the method passed its check against 73 measured couplings of 45 centres: HSE06's median error in a coupling's size was 7%, with 65 within 30%. DD-PBE0's was 7%, r²SCAN's 10% and PBEsol's 19%. HSE06's median error in 16 measured quadrupole couplings' sizes was 8%, and 58 of 71 centres had the point group of their source's model. Signs weren't checked, and many of the measured values were read from abstracts or from others' tables. Another 8 measured centres have no finished calculation.", "known_error": "In tests in HSE06 on a few centres, the largest coupling of the atom with the most spin changed by up to 7% in a cell twice as large (5 centres, in SiC, AlN, Si₃N₄ and HfO₂), by up to 3% with a higher cutoff and finer grids (9 centres), and by under 1% when relaxed further (10). In the first two of those tests, weaker couplings changed by up to 11% and 6%. All of those were at the Γ point. For five more centres in smaller cells of InGaZnO₄, In₂O₃ and ZnO, three of them at a mean-value point, the higher cutoff and finer grids changed none by over 4%. In narrower gaps the spin reaches further, and the errors are larger: for Se⁺ in Si, in PBEsol, 512 sites on a mesh changed the nearest Si's coupling by about 20%, and a weaker one by over a factor of two. Each PAW file was tested on a few small radicals or free ions, against all-electron X2C in PySCF in the same functional, with the coupling's operator by our own code. Each isotope below has VASP's error in a for the worst test with s-like spin, and for the worst with pure p or d spin, whose a comes from polarisation alone, where there was such a test. Those errors are percentages of the all-electron HSE06 value, and a positive one lies on the side away from zero. With p or d spin, much of r²SCAN's and PBEsol's difference from HSE06 in a is this error in the core's treatment, so b and the atoms' spins compare the functionals more fairly. The field gradients weren't tested in that way. Quadrupole couplings of B, Zn, Ga, Ge and In may be somewhat off. Searching 61 defects again, with three times the random moves, found a lower state at 7 of their 183 stable charges (4%).", "definitions": "Couplings are for H = S·A·I, with the state's whole spin S, and include the sign of the isotope's magnetic moment. The isotropic part a is the contact term. The axial part b is half of the dipolar principal value of largest size, so an axial tensor has a + 2b along its axis and a − b across it. At g = 2, 28.0 MHz splits a line by 1 mT. Vzz is the electric field gradient's principal value of largest size, and η is |Vxx − Vyy|/|Vzz|. In the methods other than HSE06, b and Vzz are from the principal values whose axes lie nearest to HSE06's. An atom's spin is the net spin, in electrons, of all the space that is nearer to it than to any other atom, so a vacancy's is shared among its neighbours. The parts by angular momentum are those within its PAW sphere, which misses much of a diffuse orbital and can take in some of a neighbour's. Places are in Å from the defect's middle. They and the axes are in the Cartesian frame of the primitive cell below. A small v is a vacancy.", "structure_in_HSE06": {"in_words": "One Ti lies 0.71 Å from an 8-fold site of Hf, with 6 O at 1.75 to 2.37 Å. A 4-fold site of Si is empty, 2.28 Å from the Ti. Of the host's other atoms, these have drawn together: O–O from 2.43 to 1.31 Å.", "atoms_as_element_x_y_z_spin": ["Ti 0.00 0.00 1.14 0.00", "O 0.00 0.65 -2.23 0.50", "O 0.00 -0.66 -2.23 0.50", "O -1.29 0.00 -0.05 0.00", "O 1.29 -0.01 -0.05 0.00", "O 0.00 -2.03 1.42 0.00", "O 0.00 2.03 1.42 0.00", "O -2.08 -0.01 2.26 0.00", "O 2.08 0.01 2.26 0.00"]}, "spin_on_all_atoms_by_element": {"HSE06": {"Hf": -0.02, "O": 1.02, "Si": 0.0, "Ti": 0.0}, "DD-PBE0": {"Hf": -0.02, "O": 1.02, "Si": 0.0, "Ti": 0.0}, "r²SCAN": {"Hf": -0.02, "O": 1.02, "Si": 0.0, "Ti": 0.0}, "PBEsol": {"Hf": -0.01, "O": 1.01, "Si": 0.0, "Ti": 0.0}}, "isotopes": {"⁴⁷Ti": {"I": "5/2", "γ/2π_MHz/T": -2.404, "Q_barn": 0.302, "natural_abundance_percent": 7.44, "tests_on_radicals": {"with pure d spin": {"all_electron_a_in_HSE06_MHz": 54.8, "VASP's_error_percent": {"HSE06": 21, "r²SCAN": -7}}, "with s-like spin": {"all_electron_a_in_HSE06_MHz": -40.1, "VASP's_error_percent": {"HSE06": -18, "r²SCAN": 28, "PBEsol": -20}}, "VASP's_error_in_b_in_HSE06_percent": 6}}, "¹⁷O": {"I": "5/2", "γ/2π_MHz/T": -5.774, "Q_barn": -0.0256, "natural_abundance_percent": 0.038, "tests_on_radicals": {"with s-like spin": {"all_electron_a_in_HSE06_MHz": -275, "VASP's_error_percent": {"HSE06": 3, "r²SCAN": 15, "PBEsol": 6}}, "with pure p spin": {"all_electron_a_in_HSE06_MHz": -58.8, "VASP's_error_percent": {"HSE06": 5, "r²SCAN": 69, "PBEsol": 19}}, "VASP's_error_in_b_in_HSE06_percent": 2}}, "¹⁷⁷Hf": {"I": "7/2", "γ/2π_MHz/T": 1.728, "Q_barn": 3.37, "natural_abundance_percent": 18.6, "tests_on_radicals": {"with pure d spin": "none", "with s-like spin": {"all_electron_a_in_HSE06_MHz": 511, "VASP's_error_percent": {"HSE06": 10, "r²SCAN": 10, "PBEsol": 12}}, "VASP's_error_in_b_in_HSE06_percent": -7}}, "²⁹Si": {"I": "1/2", "γ/2π_MHz/T": -8.465, "natural_abundance_percent": 4.6832, "tests_on_radicals": {"with s-like spin": {"all_electron_a_in_HSE06_MHz": -416, "VASP's_error_percent": {"HSE06": 1, "r²SCAN": -5, "PBEsol": 2}}, "with pure p spin": {"all_electron_a_in_HSE06_MHz": -145, "VASP's_error_percent": {"HSE06": 3, "r²SCAN": -15, "PBEsol": 8}}, "VASP's_error_in_b_in_HSE06_percent": -1}}}, "about_the_shells": "No symmetry was imposed on the runs. The approximate point group has those of the crystal's operations that keep the nearby atoms within 0.07 Å (0.2 Å in a flexible network, if its bonds match), and the main spins and their couplings within 15%, in HSE06 or on a mesh if one was run. Spins and tensors are averaged over it, since the supercell and its k-point often have less symmetry than the defect. Where they split like nuclei by more than that, the group found is too low. A shell is the nuclei of one element that lie about as far from the defect's middle and whose principal values match within about 5% of the largest, by symmetry or by chance. Its values are their mean, and its place, neighbours and axis are those of one of them. Only the defect's own atoms, those with the most spin and the most strongly coupled are given, and none that lies nearly as close to the defect's image in the next cell. The values are for one frozen structure, whose spin can be gathered on fewer atoms than ESR finds. A real centre that hops or tunnels between like distortions shows their average, and one on another of the host's sites may differ.", "approximate_point_group": "C2v", "shells": [{"nucleus": "⁴⁷Ti", "count": 1, "role": "the defect's own", "place_Å": "0.00 0.00 1.14", "from_the_nearest_atom_with_the_most_spin_Å": 3.43, "neighbours": "6 O at 1.75 to 2.37 Å", "spin_on_each_atom": {"HSE06": 0.0, "DD-PBE0": 0.0, "r²SCAN": 0.0, "PBEsol": 0.001}, "isotropic_a_MHz": {"HSE06": 0.02, "DD-PBE0": 0.01, "r²SCAN": 0.07, "PBEsol": 0.13}, "core's_part_of_a_in_HSE06_MHz": 0.01, "axial_b_MHz": {"HSE06": -0.08, "DD-PBE0": -0.08, "r²SCAN": -0.07, "PBEsol": -0.06}, "principal_values_in_HSE06_MHz": [-0.13, 0.11, 0.09], "axis_of_b_in_HSE06": "0.00 0.00 1.00", "quadrupole_coupling_eQVzz/h_MHz": {"HSE06": -21.8, "DD-PBE0": -21.6, "r²SCAN": -21.6, "PBEsol": -24.0}, "η_in_HSE06": 0.41}, {"nucleus": "¹⁷O", "count": 2, "role": "the one with the most spin in HSE06", "place_Å": "0.00 -0.66 -2.23", "neighbours": "1 O at 1.31 Å and 2 Hf at 2.14 to 2.81 Å", "spin_on_each_atom": {"HSE06": 0.496, "DD-PBE0": 0.497, "r²SCAN": 0.491, "PBEsol": 0.479}, "spin_in_its_sphere_in_HSE06": {"s": 0.008, "p": 0.409}, "isotropic_a_MHz": {"HSE06": -43.5, "DD-PBE0": -45.1, "r²SCAN": -65.5, "PBEsol": -18.3}, "core's_part_of_a_in_HSE06_MHz": 72.3, "axial_b_MHz": {"HSE06": -86.8, "DD-PBE0": -87.1, "r²SCAN": -85.7, "PBEsol": -80.8}, "principal_values_in_HSE06_MHz": [-217, 46.2, 40.4], "axis_of_b_in_HSE06": "1.00 0.00 0.00", "quadrupole_coupling_eQVzz/h_MHz": {"HSE06": -13.9, "DD-PBE0": -14.0, "r²SCAN": -14.1, "PBEsol": -13.5}, "η_in_HSE06": 0.9}, {"nucleus": "¹⁷⁷Hf", "count": 1, "place_Å": "0.00 0.00 -4.27", "from_the_nearest_atom_with_the_most_spin_Å": 2.14, "neighbours": "8 O at 2.12 to 2.18 Å", "spin_on_each_atom": {"HSE06": -0.014, "DD-PBE0": -0.014, "r²SCAN": -0.016, "PBEsol": -0.014}, "spin_in_its_sphere_in_HSE06": {"p": -0.001, "d": -0.016}, "isotropic_a_MHz": {"HSE06": -9.13, "DD-PBE0": -9.24, "r²SCAN": -9.61, "PBEsol": -9.0}, "axial_b_MHz": {"HSE06": 0.41, "DD-PBE0": 0.42, "r²SCAN": 0.47, "PBEsol": 0.48}, "principal_values_in_HSE06_MHz": [-9.83, -9.26, -8.31], "axis_of_b_in_HSE06": "1.00 0.00 0.00"}, {"nucleus": "²⁹Si", "count": 2, "place_Å": "0.01 3.30 -5.60", "from_the_nearest_atom_with_the_most_spin_Å": 4.28, "neighbours": "4 O at 1.62 to 1.64 Å", "spin_on_each_atom": {"HSE06": 0.0, "DD-PBE0": 0.0, "r²SCAN": 0.0, "PBEsol": 0.0}, "isotropic_a_MHz": {"HSE06": 0.63, "DD-PBE0": 0.63, "r²SCAN": 0.8, "PBEsol": 0.74}, "axial_b_MHz": {"HSE06": -0.13, "DD-PBE0": -0.13, "r²SCAN": -0.12, "PBEsol": -0.13}, "principal_values_in_HSE06_MHz": [0.78, 0.74, 0.37], "axis_of_b_in_HSE06": "0.00 -0.60 0.80"}, {"nucleus": "¹⁷⁷Hf", "count": 2, "place_Å": "3.31 -0.01 -5.62", "from_the_nearest_atom_with_the_most_spin_Å": 4.78, "neighbours": "8 O at 2.10 to 2.26 Å", "spin_on_each_atom": {"HSE06": -0.001, "DD-PBE0": -0.001, "r²SCAN": -0.001, "PBEsol": -0.001}, "spin_in_its_sphere_in_HSE06": {"d": -0.001}, "isotropic_a_MHz": {"HSE06": -0.71, "DD-PBE0": -0.72, "r²SCAN": -0.72, "PBEsol": -0.65}, "axial_b_MHz": {"HSE06": -0.03, "DD-PBE0": -0.04, "r²SCAN": -0.03, "PBEsol": -0.02}, "principal_values_in_HSE06_MHz": [-0.78, -0.68, -0.67]}, {"nucleus": "²⁹Si", "count": 2, "place_Å": "3.27 0.00 -2.64", "from_the_nearest_atom_with_the_most_spin_Å": 3.36, "neighbours": "4 O at 1.62 to 1.64 Å", "spin_on_each_atom": {"HSE06": 0.0, "DD-PBE0": 0.0, "r²SCAN": 0.0, "PBEsol": 0.0}, "isotropic_a_MHz": {"HSE06": 0.18, "DD-PBE0": 0.16, "r²SCAN": 0.28, "PBEsol": 0.39}, "axial_b_MHz": {"HSE06": -0.38, "DD-PBE0": -0.39, "r²SCAN": -0.38, "PBEsol": -0.36}, "principal_values_in_HSE06_MHz": [0.62, -0.58, 0.51], "axis_of_b_in_HSE06": "0.99 0.00 -0.13"}], "agreement_between_methods": {"about": "Each is against HSE06. The overlap is 1 − Σ|s − s′|/Σ(|s| + |s′|) over all atoms, and is 1 where their spins are the same. The counts and the mean are over the shells above that have a principal value of 5 MHz or more in HSE06, and the mean is of the changes' sizes, in the principal value whose axis lies nearest to that of HSE06's largest. DD-PBE0 has nearly HSE06's share of exact exchange in this host, so their agreement is little test.", "DD-PBE0": {"overlap_of_the_atoms'_spins": 1.0, "shells_with_the_same_sign_of_a": "2 of 2", "same_strongest_shell": true, "mean_change_in_the_largest_principal_value_percent": 1}, "r²SCAN": {"overlap_of_the_atoms'_spins": 0.99, "shells_with_the_same_sign_of_a": "2 of 2", "same_strongest_shell": true, "mean_change_in_the_largest_principal_value_percent": 8}, "PBEsol": {"overlap_of_the_atoms'_spins": 0.97, "shells_with_the_same_sign_of_a": "2 of 2", "same_strongest_shell": true, "mean_change_in_the_largest_principal_value_percent": 9}}, "host_crystal": {"space_group": "I4_1/amd", "primitive_cell_Å": ["3.2906 3.2906 2.9854", "-3.2906 -3.2906 2.9854", "3.2906 -3.2906 -2.9854"], "supercell_matrix": [[3, 1, 1], [-1, 0, 2], [-2, -3, -2]], "nearest_image_Å": 13.7}, "run_times": ["a rough start in PBEsol or PBEsol+U, an HSE06 relaxation, and the couplings in HSE06 and then in the three other methods, in VASP (179 atoms): 14,170 s on 16 vCPUs (AMD EPYC)."]}